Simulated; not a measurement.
{"formula": "K2PdH4", "space_group": "I4/mmm", "property": "Seebeck coefficient against doping and temperature", "of": {"carriers": "electrons"}, "method": {"name": "Boltzmann equation at a constant relaxation time, on HSE06's bands with spin–orbit coupling, as our own script fitted them to its levels and r²SCAN's", "program": "The DFT code and BoltzTraP2 26.3.1", "known_error": "In our only tests with gaps over 1 eV in r²SCAN, on three oxides and TiCoSb, whose gaps reach 2.2 eV, it fell short of all 14 measured coefficients, typically by a third."}, "notes": ["BoltzTraP2 interpolated the bands from 94 k-points that symmetry leaves distinct, and misses further points near the edges by about 1 meV.", "Each mass is that of one parabolic band with as many electrons and the same conductivity or Seebeck coefficient.", "The values without an axis are for grains of all orientations side by side.", "While one sign of carrier conducts, the coefficient depends on how the relaxation time changes with energy, and not on its length. The second set of values has scattering in proportion to the density of states, which in doped crystals missed measurements by more, nearly always falling short, and sometimes had the wrong sign.", "Doping only moves the Fermi level in the static crystal's bands, which is crude at 10²¹ per cm³. Phonon drag and polarons are left out, and whether the crystal can be so doped or so heated isn't calculated.", "The remaining notes are on the crystal's structure and ground state.", "The gap in r²SCAN is typically 20 to 30% too narrow, by our tests."], "structure": {"cell": {"a": 5.833, "c": 7.614}, "sites": [["K", "4d", 0, 0.5, 0.25], ["Pd", "2a", 0, 0, 0], ["H", "8h", 0.1996, 0.1996, 0]], "relaxed_in": "r²SCAN", "starting_structure": "a calculated one from the Materials Project"}, "values": {"net_doping_per_cm3": [1e+18, 1e+19, 1e+20, 1e+21], "seebeck_coefficient_microvolt_per_K": {"300 K": [-470, -275, -106, -45], "600 K": [-563, -366, -183, -84], "900 K": [-631, -434, -246, -115]}, "seebeck_coefficient_with_scattering_by_density_of_states_microvolt_per_K": {"300 K": [-423, -232, -78, -11], "600 K": [-512, -315, -132, -22], "900 K": [-560, -363, -172, -42]}, "seebeck_coefficient_by_axis_microvolt_per_K": {"a": {"300 K": [-468, -273, -104, -47], "600 K": [-562, -365, -182, -88], "900 K": [-632, -435, -248, -120]}, "c": {"300 K": [-476, -281, -111, -37], "600 K": [-569, -372, -186, -68], "900 K": [-629, -432, -241, -98]}}, "conductivity_over_relaxation_time_1e18_per_ohm_m_s": {"300 K": [0.036, 0.36, 3.6, 36], "600 K": [0.036, 0.36, 3.6, 35], "900 K": [0.036, 0.36, 3.6, 34]}, "conductivity_over_relaxation_time_by_axis_1e18_per_ohm_m_s": {"a": {"300 K": [0.043, 0.43, 4.2, 42], "600 K": [0.042, 0.42, 4.2, 42], "900 K": [0.042, 0.42, 4.2, 41]}, "c": {"300 K": [0.022, 0.22, 2.3, 23], "600 K": [0.023, 0.23, 2.3, 22], "900 K": [0.023, 0.23, 2.3, 20]}}, "fermi_level_above_the_conduction_band_bottom_eV": {"300 K": [-0.08, -0.01, 0.09, 0.37], "600 K": [-0.21, -0.08, 0.06, 0.36], "900 K": [-0.36, -0.18, 0.02, 0.33]}, "conductivity_mass_in_electron_masses": {"300 K": [0.79, 0.79, 0.79, 0.79], "600 K": [0.79, 0.79, 0.79, 0.8], "900 K": [0.79, 0.79, 0.79, 0.82]}, "seebeck_mass_in_electron_masses": {"300 K": [0.83, 0.83, 0.83, 1.5], "600 K": [0.86, 0.86, 0.89, 1.5], "900 K": [0.97, 0.97, 1.0, 1.4]}, "highest_power_factor_over_relaxation_time_1e10_W_per_m_K2_s": {"300 K": 7.2, "600 K": 25, "900 K": 46}, "doping_at_that_power_factor_per_cm3": {"300 K": 1e+21, "600 K": 1e+21, "900 K": 1e+21}, "seebeck_coefficient_at_that_power_factor_microvolt_per_K": {"300 K": -45, "600 K": -84, "900 K": -115}, "with_a_coefficient_of_at_least_100_microvolt_per_K": {"highest_power_factor_over_relaxation_time_1e10_W_per_m_K2_s": {"300 K": 4.1, "600 K": 19}, "doping_at_that_power_factor_per_cm3": {"300 K": 7e+19, "600 K": 5e+20}, "seebeck_coefficient_at_that_power_factor_microvolt_per_K": {"300 K": -129, "600 K": -100}}, "gap_of_these_bands_eV": 3.87}, "ground_state": {"method": "r²SCAN", "program": "dft", "energy_above_hull_meV_per_atom": 0, "magnetic_order": "none"}, "notes_on_the_results": {"notes": ["The bands are r²SCAN's, corrected by a fit to HSE06's own levels at 79 k-points. Near the edges the fit misses a point that is left out of it by about 13 meV, on average.", "The bands have a gap of 3.87 eV, against a gap of 3.00 eV in r²SCAN with spin–orbit coupling.", "Within 0.3 eV of their bottom, the conduction bands have minima at the zone-boundary point k = (0, 0, 1) (one valley) and at the zone-boundary point k = (0.5, 0.5, 0.5) (2 valleys, 0.27 eV higher). Here k is in the reciprocal axes of the conventional cell. Valleys with a barrier of under 15 meV between them count as one.", "The highest power factor is sought among the dopings of 10¹⁷ to 10²¹ per cm³ that give the coefficient the carriers' own sign, and leave the Fermi level within 0.5 eV of the gap. At 300, 600 and 900 K it is still rising at one of those limits. At 300 and 600 K its coefficient is under 100 μV/K in size, so the carriers' own conduction of heat would leave a poor thermoelectric."]}, "run_times": {"this_property": ["r²SCAN+SOC single point with band energies, 2 runs (7 atoms, 75 k-points): 9 s (bands at 40 k-points) and 12 s (bands at 90 k-points) on 16 vCPUs (AMD EPYC).", "r²SCAN+SOC single point with band energies, 3 runs (7 atoms, 75 k-points): from 8 s to 10 s (both of those: bands at 7 k-points) on 4 vCPUs, summing to 26 s.", "Gaussian-process model of a hybrid's correction to the bands, 4 runs: 1 to 2 s each on 4 vCPUs (AMD EPYC), summing to 6 s.", "HSE06+SOC single point with band energies, 3 runs (7 atoms, 75 k-points, light settings): from 31 s (bands at 20 k-points) to 34 s (bands at 27 k-points) on 16 vCPUs (AMD EPYC), summing to 97 s.", "BoltzTraP2, band interpolation and Boltzmann transport (7 atoms, 6 bands, 94 irreducible k-points): 6 s on 4 vCPUs (AMD EPYC).", "BoltzTraP2, band interpolation and search for valleys (7 atoms, 6 bands, 94 irreducible k-points): 3 s on 4 vCPUs (AMD EPYC).", "Together these used 34 vCPU-minutes."]}}